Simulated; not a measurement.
{"formula": "Pu2N2F7", "space_group": "Cmmm", "property": "Bader charges", "method": {"name": "r²SCAN+rVV10, with Bader's analysis of the density", "program": "our DFT code", "known_error": "In our tests on over 100 crystals, our DFT code's and VASP's mean charges of an element differed by 0.01 e in the median, and by about 0.3 e at most, in perchlorates, where our DFT code's match a calculation with all the electrons."}, "notes": ["A Bader charge is not an oxidation state: in a salt it's usually smaller, and in an alloy it also counts how the atoms share the space.", "Our own script averages the atoms' charges, and gives any maximum of the density on a bond between two like atoms of a non-metal or metalloid to those atoms.", "The remaining notes are on the crystal's structure and ground state.", "A partly filled 5f shell has several states in r²SCAN, and a calculation can end in one that is up to 0.1 eV per atom above the lowest, with another gap and another ranking of the magnetic orders.", "r²SCAN puts the filled 5f levels of plutonium too high and the empty ones too low, so the real gap may be much wider than r²SCAN's, as it was by 1.5 to 2 eV in our tests of three dioxides.", "r²SCAN+rVV10 can choose the wrong magnetic order, or give one to a crystal that really has none."], "caution": "The crystal's structure or ground state is in some doubt; see the notes after the results.", "structure": {"cell": {"a": 7.461, "b": 8.353, "c": 6.227}, "sites": [["Pu", "4i", 0, 0.2767, 0], ["N", "4h", 0.0734, 0, 0.5], ["F", "2a", 0, 0, 0], ["F", "4l", 0, 0.5, 0.2075], ["F", "8m", 0.25, 0.25, 0.203]], "relaxed_in": "r²SCAN+rVV10", "starting_structure": "a calculated one from the Alexandria database"}, "values": {"mean_charges_e": {"Pu": 2.57, "N": 0.0, "F": -0.74}, "mean_basin_volumes_Å3": {"Pu": 17.2, "N": 17.5, "F": 16.1}}, "ground_state": {"method": "r²SCAN+rVV10", "program": "our DFT code", "energy_above_hull_meV_per_atom": null, "magnetic_order": "ferromagnetic", "kind_of_order_is_decided_in_this_method": false}, "notes_on_the_results": {"notes": ["The basins leave out 6% of the cell, where the density is under 0.001 electrons per bohr³.", "The remaining notes are on the crystal's structure and ground state.", "The ground state's moments on plutonium are the spins alone, without the orbital moments that spin–orbit coupling brings. The real moments on plutonium, and their order, may be quite different, or they may vanish.", "The magnetic order is undecided, since the lowest states are too close to rank with confidence.", "An order of the f orbitals strains the crystal by up to 2.0% and shifts atoms by up to 0.05 Å, which is averaged out in the structure that is given.", "The f electrons can settle in several states here, and a plain start needn't reach the lowest. So after a first relaxation and search of the magnetic orders, our DFT code searched for it, on coarse settings and with no symmetry imposed. The r²SCAN+rVV10 structure and order were then found again, starting from that search's orbitals, which may have less symmetry than the structure that is given. A lower state may still exist, as in a larger cell. The crystal isn't compared with competing phases, since their orbitals weren't searched in that way. The ground state wasn't run with spin–orbit coupling, since such a run can't be started from chosen orbitals here."]}, "run_times": {"this_property": ["Our DFT code, r²SCAN+rVV10 single point with Bader charges (22 atoms, 96 k-points, spin-polarised): 27 min on 4 vCPUs (Intel Xeon)."]}}